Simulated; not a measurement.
{"film": "amorphous In–Zn oxide (In:Zn = 1:2)", "defect": "one added H", "method": "Plane-wave PAW DFT in VASP 6.6.1, with the potentials In_d, Ga_d_GW, Zn, O and H, at 450 eV, in a periodic amorphous cell of about 72 metal atoms, made self-consistent at the one k-point (¼, ¼, ¼). Each run begins with a rough one in PBEsol, which in a charged cell gives a BRMIX warning, as it starts from neutral atoms. Every run is a single point at a structure that r²SCAN relaxed in our DFT code, in a cell that a learned potential had quenched. A defect's structure is a minimum from a search about one site. It needn't be the lowest there, nor its charge the stable one. The cell has one defect for about 100 O, and a uniform background cancels any charge. Its O are matched to the perfect film's by the least movement, which also names any vacant site, and a distance from the defect is from the nearest of that site and its H. The O K edge is the absorption of X-rays by one O's 1s electron, in the dipole approximation, as the mean of three polarisations. The cell is made self-consistent, without spin, with a whole 1s electron or half of one taken from that O and from the cell, in the meta-GGA r²SCAN or LAK. With that density held, the empty levels are found at four special k-points. A line's energy is its level, plus the cost in total energy of the whole hole in the same functional, plus one constant for each method, which puts crystalline ZnO's highest peak at 537.6 eV, the median of seven published spectra, which span 1.1 eV. Lines are Gaussians, 1 eV wide at half height, and there are no vibrations or excitations of a second electron. Everything is for 528 to 548 eV. The edge is where the cross-section first reaches 0.25 Mb, the mean energy is weighted by it, and a peak is a maximum that stands out by 3% of the highest. An initial-state shift is the depth of r²SCAN's 1s level with no hole, less the mean in the perfect cell. For that, the levels of the half of the atoms that lie furthest from the defect are aligned with the perfect cell's. The O is the hydroxyl's, or at a vacancy the one within 4 Å whose level the vacancy changes most, up or down. It's compared with the O at the same site of the perfect film. A film's spectrum would be the mean over all its O. The initial-state shifts aren't corrected for the charged defect's periodic images or background. In, Ga and Zn count as bonded to O within 2.65, 2.35 and 2.5 Å, and to H within 2.45, 2.2 and 2.25, and H to O within 1.3.", "film's_making": "The film is modelled by 7 cubic, periodic and stoichiometric cells of 156 atoms, with no surface and no hydrogen of their own. A learned potential cooled each from a melt, at 10 K/ps from 1,900 to 700 K, at no pressure. 1 more of this film's cells was dropped for beginning to crystallise. r²SCAN relaxed the cells to zero pressure, though a cube keeps a shear stress of about 1 GPa, and aged them: it put a vacancy (neutral, and +2) or a proton at each O, or a hydride beside each metal atom, relaxed, undid that and relaxed again, and kept any form that was over 0.04 eV lower with no O–O or metal–metal bond. A wider search can still find lower ones. A sputtered or ALD film isn't made so, and its structure may differ.", "known_errors": "At three sites in r²SCAN with a whole hole, a 3×3×3 mesh in place of the four k-points changed the cross-section by 1% on average, and moved the edge and peaks by at most 0.1 eV, though a faint peak can come or go. No larger cell was tried, and no second code has repeated a spectrum.", "lab_check": "Six measured peaks of crystalline β-Ga₂O₃, In₂O₃ and Mg(OH)₂ were compared with our nearest ones. On the scale that we had fixed beforehand, from the highest peaks of ZnO and MgO, r²SCAN's with a whole hole were 1.0 eV off on average, or 30% of the peaks' spacing, which misses our bar of 15%. That matched different peaks of MgO, so after seeing the spectra we set the scale here on ZnO alone. On it the miss is 0.5 eV (15%) with a whole hole in either functional, which is no fresh test. Half a hole does as well on the oxides, but gives no separate first peak in the hydroxide. The heights weren't checked, and we found no measured spectrum of a film like these or of a defect.", "series": "O K edges: added H atoms in amorphous In–Zn oxide (In:Zn = 1:2)", "cell": {"name": "cell 2, site 94", "atoms_with_no_defect": "In24 Zn48 O84", "side_Å": 12.53, "film's_density_g/cm³": 6.17}, "charge": "+1", "hydrogen_is": "a hydroxyl", "atoms_within_4_Å_of_the_defect_or_described_below,_by_their_numbers_in_this_cell,_xyz_in_Å": "H 156: 0.00 0.00 0.00; O 99: -0.02 0.02 -0.99; O 149: 0.42 -0.26 1.77; Zn 26: 2.05 0.23 -1.41; Zn 57: -1.86 0.35 -1.68; O 120: -1.20 -2.26 0.26; In 23: 0.14 -2.16 -1.65; In 9: 0.49 -2.37 1.63; O 84: 2.89 0.67 0.21; O 95: -2.44 0.74 1.67; Zn 58: -2.79 -1.05 0.71; Zn 51: -1.95 2.36 0.66; In 16: 2.24 0.56 2.38; In 2: -0.83 0.76 3.12; O 108: 1.33 -3.12 -0.16; O 94: 1.92 -1.42 -2.60; O 102: -0.50 3.55 0.28; O 152: -3.44 -0.59 -1.08; O 104: -2.86 2.20 -1.07; O 136: -1.57 -2.02 -2.87; O 73: 2.14 1.31 -3.01", "about_this_form": ["The film doesn't go back once this defect is undone, so its changes include a lasting rearrangement."], "O": "atom 99", "is": "a hydroxyl's O", "neighbours_(and_how_many_O_each_metal_has)": "Zn at 1.99 Å (4 O), Zn at 2.13 Å (4 O), In at 2.29 Å (6 O); H at 0.989 Å", "from_the_defect_Å": 0.99, "in_the_perfect_film": "Zn at 1.96 Å (4 O), Zn at 2.00 Å (4 O), Zn at 2.04 Å (4 O), In at 2.30 Å (6 O)", "moved_from_there_Å": 0.26, "initial-state_shift_in_r²SCAN_eV": 1.17, "of_which_the_change_from_the_perfect_film_eV": 1.18, "absorption_in_the_perfect_film": {"cross-section_in_Mb_at_every_0.5_eV_from_528_eV": {"r²SCAN, whole hole": "0.00 0.00 0.00 0.00 0.00 0.02 0.07 0.17 0.31 0.52 0.78 1.00 1.08 1.04 0.94 0.93 0.95 1.00 0.94 0.74 0.57 0.47 0.43 0.46 0.45 0.38 0.32 0.32 0.37 0.38 0.38 0.39 0.36 0.33 0.31 0.32 0.30 0.28 0.30 0.32 0.31", "r²SCAN, half a hole": "0.00 0.00 0.00 0.01 0.02 0.06 0.13 0.21 0.31 0.47 0.68 0.88 1.05 1.04 1.02 1.06 1.19 1.33 1.23 0.98 0.78 0.64 0.64 0.66 0.57 0.46 0.41 0.45 0.46 0.45 0.46 0.44 0.41 0.39 0.38 0.35 0.33 0.34 0.35 0.33 0.34", "LAK, whole hole": "0.00 0.00 0.00 0.00 0.00 0.02 0.07 0.18 0.33 0.54 0.80 0.99 1.07 1.03 0.92 0.91 0.94 0.97 0.90 0.70 0.54 0.45 0.42 0.44 0.42 0.36 0.31 0.30 0.35 0.37 0.36 0.38 0.36 0.33 0.30 0.31 0.29 0.28 0.30 0.31 0.31"}, "peaks_in_eV_(and_Mb)": {"r²SCAN, whole hole": "534.1 (1.08), 536.6 (1.00), 539.7 (0.47), 543.4 (0.39)", "r²SCAN, half a hole": "534.2 (1.07), 536.6 (1.34), 543.0 (0.46)", "LAK, whole hole": "534.1 (1.08), 536.5 (0.97), 543.5 (0.38)"}, "edge_eV": {"r²SCAN, whole hole": 531.8, "r²SCAN, half a hole": 531.73, "LAK, whole hole": 531.76}, "mean_energy_eV": {"r²SCAN, whole hole": 538.05, "r²SCAN, half a hole": 538.24, "LAK, whole hole": 538.0}}, "absorption_with_the_defect": {"cross-section_in_Mb_at_every_0.5_eV_from_528_eV": {"r²SCAN, whole hole": "0.00 0.00 0.00 0.00 0.00 0.00 0.00 0.00 0.01 0.04 0.10 0.22 0.39 0.59 0.82 0.90 0.84 0.87 1.12 1.43 1.57 1.53 1.20 0.93 0.75 0.58 0.47 0.41 0.35 0.31 0.29 0.31 0.37 0.40 0.41 0.43 0.43 0.38 0.32 0.29 0.29", "r²SCAN, half a hole": "0.00 0.00 0.00 0.00 0.00 0.00 0.00 0.01 0.03 0.07 0.14 0.22 0.32 0.50 0.70 0.82 0.79 0.75 0.80 0.90 1.09 1.28 1.35 1.36 1.34 1.21 1.01 0.76 0.56 0.44 0.42 0.47 0.48 0.47 0.51 0.54 0.50 0.42 0.35 0.34 0.37", "LAK, whole hole": "0.00 0.00 0.00 0.00 0.00 0.00 0.00 0.00 0.01 0.03 0.09 0.21 0.37 0.57 0.80 0.92 0.88 0.91 1.12 1.46 1.58 1.49 1.15 0.87 0.70 0.55 0.44 0.40 0.35 0.31 0.29 0.29 0.35 0.39 0.41 0.42 0.44 0.39 0.33 0.29 0.28"}, "peaks_in_eV_(and_Mb)": {"r²SCAN, whole hole": "535.4 (0.90), 538.2 (1.59), 545.7 (0.44)", "r²SCAN, half a hole": "535.6 (0.82), 539.4 (1.36), 545.5 (0.54)", "LAK, whole hole": "538.0 (1.58), 545.9 (0.44)"}, "edge_eV": {"r²SCAN, whole hole": 533.59, "r²SCAN, half a hole": 533.68, "LAK, whole hole": 533.65}, "mean_energy_eV": {"r²SCAN, whole hole": 539.3, "r²SCAN, half a hole": 539.91, "LAK, whole hole": 539.29}}, "change_from_the_perfect_film_eV": {"edge": {"r²SCAN, whole hole": 1.79, "r²SCAN, half a hole": 1.94, "LAK, whole hole": 1.89}, "mean energy": {"r²SCAN, whole hole": 1.25, "r²SCAN, half a hole": 1.67, "LAK, whole hole": 1.29}}, "run_times": ["r²SCAN ground state, with core levels and field gradients, in VASP, 2 runs (156 to 157 atoms): 508 to 539 s each on 16 vCPUs (AMD EPYC, Intel Xeon).", "r²SCAN single point with a core hole, and its absorption at that density, in VASP, 2 runs (156 to 157 atoms): 1,257 to 1,747 s each on 16 vCPUs (AMD EPYC).", "r²SCAN single point with half a core hole, and its absorption at that density, in VASP, 2 runs (156 to 157 atoms): 2,213 to 2,287 s each on 16 vCPUs (AMD EPYC).", "LAK single point with a core hole, and its absorption at that density, in VASP, 2 runs (156 to 157 atoms): 1,670 to 1,686 s each on 16 vCPUs (AMD EPYC).", "LAK ground state, with core levels and field gradients, in VASP, 2 runs (156 to 157 atoms): 494 to 753 s each on 16 vCPUs (Intel Xeon)."]}